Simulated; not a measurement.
{"formula": "GeS2", "space_group": "Fdd2", "property": "spin–orbit splittings at the band edges", "method": {"name": "r²SCAN with spin–orbit coupling", "program": "dft", "known_error": "In our tests on 11 semiconductors with no atom heavier than tellurium, r²SCAN's split-off energies were typically 5% under the measured ones (in Carrier and Wei, arXiv:cond-mat/0403409), while its gaps are usually too narrow, and its spin splittings have had only one test against measurement (Sakano et al., arXiv:1205.3005)."}, "notes": ["The bands, and so the gap, were made self-consistent with spin–orbit coupling, with no atom moved.", "Coordinates of k are in the reciprocal axes of the conventional cell.", "The remaining notes are on the crystal's structure and ground state.", "The gap in r²SCAN+rVV10 is typically 20 to 30% too narrow, by our tests."], "structure": {"cell": {"a": 11.762, "b": 22.525, "c": 6.885}, "sites": [["Ge", "8a", 0, 0, 0], ["Ge", "16b", 0.1243, 0.1124, 0.2664], ["S", "16b", 0.0497, 0.4258, 0.3032], ["S", "16b", 0.0595, 0.3716, 0.8174], ["S", "16b", 0.0907, 0.2712, 0.4115]], "relaxed_in": "r²SCAN+rVV10", "starting_structure": "a calculated one from the Materials Project"}, "values": {"r²SCAN_gap_without_the_coupling_eV": 2.74, "r²SCAN_gap_with_the_coupling_eV": 2.74, "valence_top_at": "near k = (0.96, 0.87, 0.21)", "conduction_bottom_at": "near k = (0, 0.5, 0.17)", "valence_spin_splitting_meV": 1, "conduction_spin_splitting_meV": 9}, "measured": ["Measured on GeS2 (phase not stated): band gap 3.4 eV.", "Measured on GeS2 (amorphous): optical gap 3.15 eV.", "Measured on GeS2 (amorphous): optical gap 3.2 eV (298 K, approximate)."], "ground_state": {"method": "r²SCAN+rVV10", "program": "dft", "energy_above_hull_meV_per_atom": 6, "magnetic_order": "none"}, "notes_on_the_results": {"notes": ["Without the coupling, neither edge is a threefold level that lies clear of the other bands, so no split-off energy is given.", "Spins at the valence edge: the band's two branches lie within 1 meV of each other. The edge lies 0.195 Å⁻¹ from the zone-boundary point k = (1, 1, 0), where time reversal makes them meet, and 55 meV higher than the band there. That is more than the splitting, so the edge has been moved by something else, and no linear coefficient describes it.", "Spins at the conduction edge: the band's two branches lie 8.7 meV apart. The edge is a valley away from the k-points at which time reversal makes them meet, so it has no linear coefficient.", "The remaining notes are on the crystal's structure and ground state.", "The crystal's relaxation began in space group P1 with 18 atoms in the primitive cell, and ended within 0.03 Å of the higher symmetry of space group Fdd2.", "The crystal lies 6 meV per atom above another structure of this formula, a measured one (COD 1528803) in space group I-42d."]}, "run_times": {"this_property": ["r²SCAN single point (18 atoms, 24 k-points): 13 s on 4 vCPUs (AMD EPYC).", "r²SCAN single point (18 atoms, 108 k-points): 18 s on 16 vCPUs (AMD EPYC).", "r²SCAN single point with band energies, 3 runs (18 atoms, 24 k-points): from 16 s (bands at 46 k-points) to 23 s (bands at 106 k-points) on 16 vCPUs (AMD EPYC), summing to 58 s.", "r²SCAN+SOC single point with band energies (18 atoms, 24 k-points, with a search for the band edges over many further k-points): 2.3 min on 16 vCPUs (AMD EPYC).", "Together these used 57 vCPU-minutes."]}}